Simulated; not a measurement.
{"material": "ZrNi on GaN(0001)", "family": "contacts to nitride semiconductors", "design": {"semiconductor": "GaN", "face": "(0001)", "contact": "ZrNi"}, "name": "ZrNi on GaN(0001)", "semiconductor": "GaN", "semiconductor_face": "(0001)", "contact": "ZrNi", "contact_structure": "relaxed from COD 2310219", "contact_space_group": "Cmcm", "spin": "none, so any magnetic order is left out", "terminating_element": null, "segregated_element": null, "method": "Periodic cells of alternating semiconductor and contact, each with two interfaces and its own orientation of the contact, which takes the strain. The learned potential PET-MAD chose each cell's endings and arrangement. Our DFT code then relaxed all but the semiconductor's middle in r²SCAN (PAW, 480 eV). A barrier joins r²SCAN's Fermi level to the bulk's HSE06 band edges through the electrostatic potential in that middle, with spin–orbit coupling in the valence edge. It is the named face's, and the interface energy is the mean of that face's and the opposite one's. The interface energy is against the bulk semiconductor and the strained contact, whose strain energy is the learned potential's, at the chemical potentials given, which are in the middle of any range that is left free, and against the pure element for any added atoms. That with no reservoir has each cell at the potentials that favour it least, of those that the two crystals allow. A relaxation has settled once its forces are under 0.12 eV/Å and the next step promises under 0.03 eV, or once they are under 0.35 eV/Å and two steps have gained under 0.03 eV.", "check_against_measurements": {"summary": "This method failed its comparison with measurements on such contacts. Against published electron barriers of 13 contacts on GaN and AlN, it was 1.16 eV off (root mean square), though studies of n-type and p-type layers differ by more than that among themselves. Within one study, the difference between two contacts was 1.00 eV off, which is worse than the 0.42 eV of predicting none. AlGaN₂, BN, most compounds and interface energies are unchecked. That comparison came before the search was made to favour stoichiometric faces, and a rerun of most of its cases was still worse than predicting none. The calculated gaps of GaN and AlN are 3.15 and 5.61 eV, against a measured 3.43 (Liu et al., MRS Proceedings) and 6.02 (Physical Review B 82, 075208, 2010). So these values are this method's, and aren't known to be a real contact's.", "properties": {}}, "notes": ["on this polar face the barrier is rough, as the potential's slope in the semiconductor's middle is followed in a straight line to the face", "every interface is clean and at 0 K; the search lets the outer 3 to 4 Å of each crystal mix, which for a reactive metal can take up most or all of the contact, as that may be only 11 Å thick", "the search is short and can miss the lowest arrangement, and the barriers have no image lowering or band bending", "the k-mesh is shifted to leave out the zone's centre, so states at a band's very edge aren't sampled; a negative barrier means that the Fermi level lies in the band, and its size is rough", "VASP supplied the band edges' small steps from the k-mesh to the true extrema, and the spin–orbit shift", "in choosing the cells, any more or less N than a stoichiometric face has was priced at whichever end of the semiconductor's range of chemical potentials favours it least", "the search could add or remove outer atoms, so the element that meets the contact needn't be the one that usually ends this face"], "caution": "Some of these results are doubtful; see the notes after them.", "electron_barrier_eV": 0.85, "hole_barrier_eV": 2.3, "hse06_band_gap_eV": 3.15, "interface_energy_J_per_m2": -0.15, "interface_energy_with_no_reservoir_J_per_m2": 0.82, "values_are": "means over the cells", "cells_without_a_result": 0, "barrier_standard_error_eV": 0.34, "barrier_standard_error_is": "from these cells' scatter", "chemical_potentials_against_the_elements_eV": {"Ga": -0.65, "N": -0.65, "Zr": -0.46, "Ni": -0.46}, "cells": [{"contact_face": "(110)", "contact_strains_percent": [5.3, 4.7], "area_angstrom2": 70.4, "formula": "Ga64N73Ni24Zr31", "electron_barrier_eV": 1.51, "hole_barrier_eV": 1.64, "interface_energy_J_per_m2": -0.33, "rough_electron_barrier_at_the_opposite_face_eV": -0.18, "depth_of_the_deepest_atom_whose_bonding_differs_from_the_bulks_angstrom": 5.2, "k_mesh": [6, 2, 1], "largest_force_eV_per_angstrom": 0.069, "relaxation_settled": true, "thickest_mixed_layer_angstrom": 1.8, "contact_atoms": 55, "contact_atoms_over_3.6_angstrom_from_the_semiconductors": 29, "structure_from_the_learned_potential": {"lattice_angstrom": [[0.0, 5.523, 0.0], [-12.754, 0.0, 0.0], [4.378, 2.626, 35.969]], "species": ["Zr", "Zr", "Zr", "Ni", "Ni", "Ni", "Ni", "Ni", "Ni", "N", "Zr", "Zr", "Zr", "Zr", "Zr", "Zr", "N", "N", "N", "N", "N", "N", "N", "N", "Ga", "Ga", "Ga", "Ga", "Ga", "Ga", "Ga", "Ga", "N", "N", "N", "N", "N", "N", "N", "N", "Ga", "Ga", "Ga", "Ga", "Ga", "Ga", "Ga", "Ga", "N", "N", "N", "N", "N", "N", "N", "N", "Ga", "Ga", "Ga", "Ga", "Ga", "Ga", "Ga", "Ga", "N", "N", "N", "N", "N", "N", "N", "N", "Ga", "Ga", "Ga", "Ga", "Ga", "Ga", "Ga", "Ga", "N", "N", "N", "N", "N", "N", "N", "N", "Ga", "Ga", "Ga", "Ga", "Ga", "Ga", "Ga", "Ga", "N", "N", "N", "N", "N", "N", "N", "N", "Ga", "Ga", "Ga", "Ga", "Ga", "Ga", "Ga", "Ga", "N", "N", "N", "N", "N", "N", "N", "N", "Ga", "Ga", "Ga", "Ga", "Ga", "Ga", "Ga", "Ga", "Ga", "N", "Ga", "Ga", "N", "N", "N", "N", "N", "Ga", "Ga", "Ga", "N", "Ga", "N", "Ga", "Zr", "N", "N", "N", "N", "Zr", "Zr", "N", "N", "Zr", "Zr", "Zr", "N", "Zr", "N", "Ni", "Ni", "Ni", "Ni", "Ni", "Ni", "Zr", "Zr", "Zr", "Zr", "Zr", "Zr", "Ni", "Ni", "Ni", "Ni", "Ni", "Ni", "Zr", "Zr", "Zr", "Zr", "Zr", "Zr", "Ni", "Ni", "Ni", "Ni", "Ni", "Ni", "Zr", "Zr", "Zr"], "cartesian_positions_angstrom": [[-1.583, 5.499, -15.22], [-5.848, 5.393, -15.134], [-10.106, 5.385, -15.154], [-10.034, 2.701, -14.411], [-5.914, 2.698, -14.42], [-1.591, 2.66, -14.368], [-3.705, 1.224, -14.021], [-12.237, 1.228, -14.018], [-7.978, 1.098, -13.914], [-1.59, 4.365, -13.319], [-7.972, 3.645, -13.005], [-12.337, 3.827, -12.85], [-3.6, 3.828, -12.856], [-10.343, 1.152, -12.403], [-5.594, 1.157, -12.4], [-1.593, 0.88, -12.32], [-11.153, 2.743, -10.853], [-4.78, 2.743, -10.854], [-3.158, 5.404, -10.842], [-0.023, 5.404, -10.844], [-1.59, 2.574, -10.801], [-7.965, 2.939, -10.792], [-9.578, 0.127, -10.63], [-6.358, 0.13, -10.628], [-11.131, 4.596, -10.068], [-4.804, 4.598, -10.07], [-1.59, 4.414, -10.07], [-12.685, 1.771, -10.059], [-3.247, 1.773, -10.058], [-7.967, 4.76, -10.032], [-6.448, 2.006, -9.942], [-9.483, 2.006, -9.945], [-1.591, 4.548, -8.15], [-12.735, 1.806, -8.142], [-11.159, 4.592, -8.137], [-4.777, 4.592, -8.138], [-3.2, 1.806, -8.142], [-7.968, 4.643, -8.096], [-6.386, 1.894, -8.055], [-9.549, 1.894, -8.057], [-0.005, 5.489, -7.468], [-3.178, 5.49, -7.469], [-6.365, 0.02, -7.452], [-9.571, 0.02, -7.452], [-1.591, 2.717, -7.468], [-11.174, 2.769, -7.434], [-4.761, 2.769, -7.432], [-7.968, 2.825, -7.388], [-9.572, 0.008, -5.518], [-11.169, 2.763, -5.512], [-6.367, 0.008, -5.518], [-7.97, 2.777, -5.479], [-3.181, -0.009, -5.534], [-4.77, 2.763, -5.511], [-0.004, -0.009, -5.534], [-1.593, 2.747, -5.537], [-11.161, 4.606, -4.857], [-0.003, 1.831, -4.86], [-7.969, 4.623, -4.851], [-9.569, 1.847, -4.853], [-4.777, 4.606, -4.856], [-6.369, 1.847, -4.852], [-1.593, 4.59, -4.864], [-3.182, 1.831, -4.859], [-11.16, 4.602, -2.917], [0.0, 1.841, -2.917], [-7.971, 4.602, -2.917], [-9.565, 1.841, -2.917], [-4.783, 4.602, -2.917], [-6.377, 1.841, -2.917], [-1.594, 4.602, -2.917], [-3.188, 1.841, -2.917], [-9.565, 0.0, -2.277], [-11.16, 2.761, -2.277], [-6.377, 0.0, -2.277], [-7.971, 2.761, -2.277], [-3.188, 0.0, -2.277], [-4.783, 2.761, -2.277], [0.0, 0.0, -2.277], [-1.594, 2.761, -2.277], [-9.565, 0.0, -0.32], [-11.16, 2.761, -0.32], [-6.377, 0.0, -0.32], [-7.971, 2.761, -0.32], [-3.188, 0.0, -0.32], [-4.783, 2.761, -0.32], [0.0, 0.0, -0.32], [-1.594, 2.761, -0.32], [-11.16, 4.602, 0.32], [0.0, 1.841, 0.32], [-7.971, 4.602, 0.32], [-9.565, 1.841, 0.32], [-4.783, 4.602, 0.32], [-6.377, 1.841, 0.32], [-1.594, 4.602, 0.32], [-3.188, 1.841, 0.32], [-11.16, 4.602, 2.277], [0.0, 1.841, 2.277], [-7.971, 4.602, 2.277], [-9.565, 1.841, 2.277], [-4.783, 4.602, 2.277], [-6.377, 1.841, 2.277], [-1.594, 4.602, 2.277], [-3.188, 1.841, 2.277], [-9.565, 0.0, 2.917], [-11.16, 2.761, 2.917], [-6.377, 0.0, 2.917], [-7.971, 2.761, 2.917], [-3.188, 0.0, 2.917], [-4.783, 2.761, 2.917], [0.0, 0.0, 2.917], [-1.594, 2.761, 2.917], [-9.552, -0.069, 4.899], [-11.194, 2.728, 4.926], [-6.36, -0.051, 4.895], [-7.966, 2.717, 4.883], [-3.153, 0.035, 4.922], [-4.822, 2.799, 4.835], [0.003, 0.016, 4.925], [-1.636, 2.858, 4.801], [-11.177, 4.584, 5.531], [-0.136, 1.865, 5.552], [-7.94, 4.539, 5.556], [-9.561, 1.785, 5.446], [-4.726, 4.624, 5.544], [-6.356, 1.792, 5.46], [-1.574, 4.639, 5.626], [-3.185, 1.906, 5.479], [-7.753, 2.444, 8.134], [-11.1, 4.467, 7.553], [-10.965, 2.623, 7.975], [-4.352, 2.488, 7.621], [-4.589, 4.457, 7.568], [-7.865, 4.455, 7.576], [-6.13, 1.659, 7.406], [-1.439, 4.469, 7.688], [-9.449, 1.681, 7.397], [-1.298, 2.398, 7.787], [-9.504, -0.107, 8.115], [-6.196, 5.378, 8.159], [-2.952, 1.698, 8.731], [-12.6, 5.233, 8.556], [-12.373, 1.702, 8.788], [-3.039, 5.195, 8.543], [-7.985, 3.953, 10.269], [-9.486, 5.458, 10.069], [-6.458, 5.42, 10.098], [-12.468, 5.057, 10.552], [-3.168, 5.013, 10.544], [-3.06, 1.642, 10.848], [-12.079, 1.684, 10.917], [-9.789, 2.764, 11.152], [-1.192, 2.466, 11.312], [-8.031, 1.221, 11.031], [-1.409, 4.514, 11.726], [-10.618, 4.599, 11.674], [-6.894, 3.005, 11.791], [-5.174, 4.588, 11.615], [-4.266, 2.757, 12.052], [-5.685, 1.649, 12.642], [-10.152, 1.782, 12.84], [-1.395, 1.651, 13.058], [-3.532, 0.18, 13.542], [-12.127, 0.172, 13.572], [-7.88, 0.268, 13.367], [-7.804, 3.045, 13.755], [-3.551, 2.858, 14.023], [-12.118, 2.833, 14.164], [-9.94, 0.129, 14.894], [-1.476, 0.004, 15.051], [-5.734, 0.163, 14.867], [-9.946, 2.846, 15.598], [-1.458, 2.777, 15.748], [-5.733, 2.888, 15.6], [-7.827, 1.347, 16.093], [-12.068, 1.301, 16.317], [-3.629, 1.293, 16.262], [-7.834, 4.028, 16.885], [-12.038, 4.043, 17.007], [-3.647, 4.012, 16.969], [-9.904, 1.41, 17.839], [-1.488, 1.386, 17.914], [-5.756, 1.389, 17.827], [-9.934, 4.184, 18.577], [-1.473, 4.103, 18.601], [-5.736, 4.114, 18.59], [-7.831, 2.595, 19.153], [-12.087, 2.585, 19.171], [-3.615, 2.536, 19.157], [-7.805, 5.315, 19.881], [-12.112, 5.342, 19.892], [-3.609, 5.235, 19.898]]}, "structure_relaxed_in_r2scan": {"lattice_angstrom": [[0.0, 5.523, 0.0], [-12.754, 0.0, 0.0], [4.391, 2.775, 35.88]], "species": ["Zr", "Zr", "Zr", "Ni", "Ni", "Ni", "Ni", "Ni", "Ni", "N", "Zr", "Zr", "Zr", "Zr", "Zr", "Zr", "N", "N", "N", "N", "N", "N", "N", "N", "Ga", "Ga", "Ga", "Ga", "Ga", "Ga", "Ga", "Ga", "N", "N", "N", "N", "N", "N", "N", "N", "Ga", "Ga", "Ga", "Ga", "Ga", "Ga", "Ga", "Ga", "N", "N", "N", "N", "N", "N", "N", "N", "Ga", "Ga", "Ga", "Ga", "Ga", "Ga", "Ga", "Ga", "N", "N", "N", "N", "N", "N", "N", "N", "Ga", "Ga", "Ga", "Ga", "Ga", "Ga", "Ga", "Ga", "N", "N", "N", "N", "N", "N", "N", "N", "Ga", "Ga", "Ga", "Ga", "Ga", "Ga", "Ga", "Ga", "N", "N", "N", "N", "N", "N", "N", "N", "Ga", "Ga", "Ga", "Ga", "Ga", "Ga", "Ga", "Ga", "N", "N", "N", "N", "N", "N", "N", "N", "Ga", "Ga", "Ga", "Ga", "Ga", "Ga", "Ga", "Ga", "Ga", "N", "Ga", "Ga", "N", "N", "N", "N", "N", "Ga", "Ga", "Ga", "N", "Ga", "N", "Ga", "Zr", "N", "N", "N", "N", "Zr", "Zr", "N", "N", "Zr", "Zr", "Zr", "N", "Zr", "N", "Ni", "Ni", "Ni", "Ni", "Ni", "Ni", "Zr", "Zr", "Zr", "Zr", "Zr", "Zr", "Ni", "Ni", "Ni", "Ni", "Ni", "Ni", "Zr", "Zr", "Zr", "Zr", "Zr", "Zr", "Ni", "Ni", "Ni", "Ni", "Ni", "Ni", "Zr", "Zr", "Zr"], "cartesian_positions_angstrom": [[-1.594, 5.431, -15.2], [-5.837, 5.354, -15.143], [-10.109, 5.333, -15.15], [-10.035, 2.63, -14.486], [-5.918, 2.648, -14.483], [-1.599, 2.618, -14.328], [-3.722, 1.177, -14.004], [-12.233, 1.172, -14.008], [-7.98, 1.007, -13.928], [-1.601, 4.303, -13.305], [-7.978, 3.631, -13.045], [-12.311, 3.872, -12.884], [-3.644, 3.868, -12.892], [-10.284, 1.154, -12.452], [-5.678, 1.165, -12.455], [-1.593, 0.885, -12.355], [-11.161, 2.747, -10.827], [-4.781, 2.75, -10.831], [-3.155, 5.397, -10.814], [-0.032, 5.397, -10.813], [-1.592, 2.559, -10.768], [-7.97, 2.939, -10.782], [-9.588, 0.145, -10.616], [-6.352, 0.147, -10.617], [-11.127, 4.597, -10.083], [-4.813, 4.6, -10.083], [-1.594, 4.415, -10.083], [-12.69, 1.762, -10.066], [-3.251, 1.763, -10.07], [-7.969, 4.764, -10.063], [-6.442, 2.01, -9.955], [-9.497, 2.008, -9.957], [-1.594, 4.549, -8.131], [-12.736, 1.806, -8.122], [-11.158, 4.594, -8.123], [-4.783, 4.595, -8.123], [-3.205, 1.806, -8.124], [-7.97, 4.646, -8.096], [-6.389, 1.897, -8.051], [-9.551, 1.896, -8.052], [-0.005, 5.488, -7.475], [-3.182, 5.488, -7.475], [-6.369, 0.023, -7.467], [-9.572, 0.022, -7.468], [-1.594, 2.715, -7.478], [-11.174, 2.77, -7.441], [-4.766, 2.771, -7.441], [-7.971, 2.828, -7.403], [-9.572, 0.01, -5.516], [-11.169, 2.763, -5.504], [-6.37, 0.01, -5.516], [-7.971, 2.778, -5.478], [-3.183, -0.009, -5.526], [-4.773, 2.763, -5.505], [-0.005, -0.01, -5.525], [-1.594, 2.746, -5.529], [-11.162, 4.606, -4.862], [-0.004, 1.831, -4.864], [-7.971, 4.624, -4.858], [-9.57, 1.848, -4.859], [-4.78, 4.606, -4.862], [-6.372, 1.848, -4.858], [-1.594, 4.589, -4.868], [-3.184, 1.831, -4.863], [-11.16, 4.602, -2.917], [0.0, 1.841, -2.917], [-7.971, 4.602, -2.917], [-9.565, 1.841, -2.917], [-4.783, 4.602, -2.917], [-6.377, 1.841, -2.917], [-1.594, 4.602, -2.917], [-3.188, 1.841, -2.917], [-9.565, 0.0, -2.277], [-11.16, 2.761, -2.277], [-6.377, 0.0, -2.277], [-7.971, 2.761, -2.277], [-3.188, 0.0, -2.277], [-4.783, 2.761, -2.277], [0.0, 0.0, -2.277], [-1.594, 2.761, -2.277], [-9.565, 0.0, -0.32], [-11.16, 2.761, -0.32], [-6.377, 0.0, -0.32], [-7.971, 2.761, -0.32], [-3.188, 0.0, -0.32], [-4.783, 2.761, -0.32], [0.0, 0.0, -0.32], [-1.594, 2.761, -0.32], [-11.16, 4.602, 0.32], [0.0, 1.841, 0.32], [-7.971, 4.602, 0.32], [-9.565, 1.841, 0.32], [-4.783, 4.602, 0.32], [-6.377, 1.841, 0.32], [-1.594, 4.602, 0.32], [-3.188, 1.841, 0.32], [-11.16, 4.602, 2.277], [0.0, 1.841, 2.277], [-7.971, 4.602, 2.277], [-9.565, 1.841, 2.277], [-4.783, 4.602, 2.277], [-6.377, 1.841, 2.277], [-1.594, 4.602, 2.277], [-3.188, 1.841, 2.277], [-9.565, 0.0, 2.917], [-11.16, 2.761, 2.917], [-6.377, 0.0, 2.917], [-7.971, 2.761, 2.917], [-3.188, 0.0, 2.917], [-4.783, 2.761, 2.917], [0.0, 0.0, 2.917], [-1.594, 2.761, 2.917], [-9.543, -0.066, 4.887], [-11.183, 2.728, 4.909], [-6.354, -0.045, 4.886], [-7.959, 2.719, 4.875], [-3.148, 0.026, 4.893], [-4.839, 2.809, 4.795], [0.01, 0.008, 4.904], [-1.64, 2.837, 4.796], [-11.173, 4.583, 5.529], [-0.142, 1.861, 5.58], [-7.928, 4.543, 5.555], [-9.553, 1.787, 5.454], [-4.71, 4.61, 5.546], [-6.333, 1.798, 5.476], [-1.571, 4.621, 5.612], [-3.212, 1.901, 5.517], [-7.734, 2.464, 8.124], [-11.078, 4.478, 7.54], [-10.971, 2.627, 7.952], [-4.279, 2.476, 7.606], [-4.568, 4.468, 7.564], [-7.852, 4.456, 7.564], [-6.122, 1.671, 7.42], [-1.416, 4.47, 7.676], [-9.434, 1.694, 7.404], [-1.244, 2.41, 7.818], [-9.485, -0.099, 8.124], [-6.172, 5.383, 8.156], [-2.872, 1.716, 8.778], [-12.582, 5.248, 8.542], [-12.346, 1.71, 8.822], [-3.019, 5.222, 8.528], [-7.944, 3.99, 10.285], [-9.484, 5.458, 10.072], [-6.413, 5.401, 10.102], [-12.444, 5.021, 10.532], [-3.148, 5.002, 10.526], [-3.065, 1.637, 10.873], [-12.043, 1.694, 10.922], [-9.805, 2.739, 11.135], [-1.161, 2.458, 11.328], [-8.046, 1.243, 11.064], [-1.407, 4.494, 11.66], [-10.61, 4.587, 11.657], [-6.888, 2.968, 11.781], [-5.161, 4.611, 11.638], [-4.264, 2.787, 12.054], [-5.656, 1.627, 12.606], [-10.156, 1.84, 12.846], [-1.385, 1.521, 13.0], [-3.532, 0.159, 13.624], [-12.094, 0.146, 13.611], [-7.851, 0.236, 13.345], [-7.782, 3.063, 13.756], [-3.518, 2.797, 14.018], [-12.163, 2.807, 14.148], [-9.916, 0.145, 14.876], [-1.456, 0.014, 15.069], [-5.745, 0.179, 14.892], [-9.939, 2.881, 15.564], [-1.458, 2.821, 15.77], [-5.728, 2.897, 15.597], [-7.823, 1.357, 16.071], [-12.052, 1.329, 16.308], [-3.626, 1.296, 16.28], [-7.838, 4.036, 16.845], [-12.008, 4.05, 16.934], [-3.654, 4.034, 16.902], [-9.886, 1.45, 17.796], [-1.47, 1.428, 17.891], [-5.771, 1.443, 17.808], [-9.932, 4.234, 18.512], [-1.461, 4.144, 18.496], [-5.743, 4.188, 18.534], [-7.836, 2.649, 19.121], [-12.063, 2.613, 19.1], [-3.614, 2.576, 19.069], [-7.837, 5.406, 19.798], [-12.077, 5.405, 19.785], [-3.594, 5.332, 19.779]]}}, {"contact_face": "(010)", "contact_strains_percent": [6.3, 0.4], "area_angstrom2": 70.4, "formula": "Ga63N72Ni30Zr35", "electron_barrier_eV": 0.36, "hole_barrier_eV": 2.79, "interface_energy_J_per_m2": -0.11, "rough_electron_barrier_at_the_opposite_face_eV": 1.21, "k_mesh": [6, 2, 1], "largest_force_eV_per_angstrom": 0.169, "relaxation_settled": true, "thickest_mixed_layer_angstrom": 1.5, "contact_atoms": 65, "contact_atoms_over_3.6_angstrom_from_the_semiconductors": 40, "structure_from_the_learned_potential": {"lattice_angstrom": [[0.0, 5.523, 0.0], [-12.754, 0.0, 0.0], [2.697, -2.387, 37.819]], "species": ["Zr", "Zr", "Zr", "Zr", "Zr", "Ni", "Ni", "Ni", "Ni", "Ni", "Ni", "Ni", "Ni", "Ni", "Ni", "Zr", "Zr", "Zr", "Zr", "Zr", "N", "N", "N", "N", "N", "N", "N", "N", "Ga", "Ga", "Ga", "Ga", "Ga", "Ga", "Ga", "N", "N", "N", "N", "N", "N", "N", "N", "Ga", "Ga", "Ga", "Ga", "Ga", "Ga", "Ga", "Ga", "N", "N", "N", "N", "N", "N", "N", "N", "Ga", "Ga", "Ga", "Ga", "Ga", "Ga", "Ga", "Ga", "N", "N", "N", "N", "N", "N", "N", "N", "Ga", "Ga", "Ga", "Ga", "Ga", "Ga", "Ga", "Ga", "N", "N", "N", "N", "N", "N", "N", "N", "Ga", "Ga", "Ga", "Ga", "Ga", "Ga", "Ga", "Ga", "N", "N", "N", "N", "N", "N", "N", "N", "Ga", "Ga", "Ga", "Ga", "Ga", "Ga", "Ga", "Ga", "N", "N", "N", "N", "N", "N", "N", "N", "Ga", "Ga", "Ga", "Ga", "Ga", "Ga", "Ga", "Ga", "Ga", "N", "Ga", "N", "Ga", "Ga", "N", "N", "Ga", "N", "N", "Ga", "N", "Ga", "N", "Ga", "N", "Zr", "Zr", "N", "N", "N", "Zr", "Zr", "Zr", "N", "N", "N", "N", "Zr", "Zr", "Zr", "Zr", "Zr", "Ni", "Ni", "Ni", "Ni", "Ni", "Ni", "Ni", "Ni", "Ni", "Ni", "Zr", "Zr", "Zr", "Zr", "Zr", "Zr", "Zr", "Zr", "Zr", "Zr", "Ni", "Ni", "Ni", "Ni", "Ni", "Ni", "Ni", "Ni", "Ni", "Ni", "Zr", "Zr", "Zr", "Zr", "Zr"], "cartesian_positions_angstrom": [[-11.797, 4.038, -15.162], [-4.248, 5.146, -15.048], [-6.699, 2.824, -15.068], [-1.61, 1.751, -15.079], [-9.286, 0.89, -15.034], [-11.811, 1.301, -14.563], [-4.058, 2.427, -14.529], [-1.745, 4.401, -14.515], [-9.069, 3.821, -14.408], [-6.955, 0.041, -14.31], [-5.631, 3.834, -13.093], [-2.791, 0.71, -13.008], [-7.927, 2.053, -12.882], [-10.324, -0.057, -12.856], [-0.639, 2.647, -12.89], [-10.681, 2.641, -12.605], [-0.149, -0.052, -12.62], [-5.357, 1.158, -12.469], [-3.068, 3.633, -12.341], [-7.946, 4.655, -11.442], [-9.745, 0.074, -10.933], [-7.995, 2.613, -10.926], [-6.209, 0.135, -10.764], [-3.166, 5.438, -10.832], [-1.6, 2.802, -10.806], [-4.749, 2.751, -10.837], [-11.134, 2.784, -10.566], [-0.025, 0.013, -10.533], [-3.155, 1.741, -10.077], [-4.808, 4.586, -10.029], [-9.52, 1.795, -10.001], [-0.005, 1.886, -10.032], [-11.125, 4.636, -9.987], [-6.458, 1.915, -9.973], [-1.582, 4.6, -9.942], [-3.182, 1.821, -8.147], [-4.774, 4.593, -8.121], [-9.545, 1.827, -8.095], [-0.014, 1.862, -8.094], [-6.375, 1.858, -8.092], [-11.143, 4.622, -8.07], [-1.608, 4.596, -8.048], [-7.972, 4.602, -8.14], [-6.434, 5.497, -7.497], [-11.143, 2.765, -7.461], [-7.978, 2.83, -7.464], [-9.498, 5.498, -7.457], [-4.777, 2.755, -7.458], [-12.736, 0.015, -7.441], [-3.206, 5.519, -7.431], [-1.6, 2.749, -7.428], [-9.564, 0.003, -5.501], [-11.157, 2.761, -5.515], [-6.368, 0.003, -5.529], [-7.968, 2.76, -5.509], [-3.193, 0.003, -5.504], [-4.776, 2.761, -5.522], [-0.001, 0.002, -5.504], [-1.6, 2.757, -5.5], [-11.149, 4.604, -4.868], [0.008, 1.843, -4.862], [-7.966, 4.604, -4.873], [-9.558, 1.84, -4.869], [-4.793, 4.605, -4.867], [-6.381, 1.836, -4.876], [-1.592, 4.605, -4.862], [-3.193, 1.842, -4.855], [-11.16, 4.602, -2.917], [0.0, 1.841, -2.917], [-7.971, 4.602, -2.917], [-9.565, 1.841, -2.917], [-4.783, 4.602, -2.917], [-6.377, 1.841, -2.917], [-1.594, 4.602, -2.917], [-3.188, 1.841, -2.917], [-9.565, 0.0, -2.277], [-11.16, 2.761, -2.277], [-6.377, 0.0, -2.277], [-7.971, 2.761, -2.277], [-3.188, 0.0, -2.277], [-4.783, 2.761, -2.277], [0.0, 0.0, -2.277], [-1.594, 2.761, -2.277], [-9.565, 0.0, -0.32], [-11.16, 2.761, -0.32], [-6.377, 0.0, -0.32], [-7.971, 2.761, -0.32], [-3.188, 0.0, -0.32], [-4.783, 2.761, -0.32], [0.0, 0.0, -0.32], [-1.594, 2.761, -0.32], [-11.16, 4.602, 0.32], [0.0, 1.841, 0.32], [-7.971, 4.602, 0.32], [-9.565, 1.841, 0.32], [-4.783, 4.602, 0.32], [-6.377, 1.841, 0.32], [-1.594, 4.602, 0.32], [-3.188, 1.841, 0.32], [-11.16, 4.602, 2.277], [0.0, 1.841, 2.277], [-7.971, 4.602, 2.277], [-9.565, 1.841, 2.277], [-4.783, 4.602, 2.277], [-6.377, 1.841, 2.277], [-1.594, 4.602, 2.277], [-3.188, 1.841, 2.277], [-9.565, 0.0, 2.917], [-11.16, 2.761, 2.917], [-6.377, 0.0, 2.917], [-7.971, 2.761, 2.917], [-3.188, 0.0, 2.917], [-4.783, 2.761, 2.917], [0.0, 0.0, 2.917], [-1.594, 2.761, 2.917], [-9.575, -0.003, 4.935], [-11.187, 2.758, 4.907], [-6.36, 0.051, 4.917], [-7.977, 2.808, 4.846], [-3.191, -0.02, 4.928], [-4.743, 2.814, 4.899], [-0.045, -0.026, 4.882], [-1.583, 2.656, 4.827], [-11.238, 4.604, 5.49], [-0.007, 1.784, 5.555], [-7.927, 4.634, 5.487], [-9.565, 1.881, 5.422], [-4.782, 4.657, 5.588], [-6.366, 1.916, 5.549], [-1.611, 4.497, 5.572], [-3.175, 1.813, 5.5], [-9.576, 5.519, 7.706], [-9.458, 1.856, 7.421], [-5.06, 2.626, 7.715], [-11.256, 4.693, 7.5], [-7.659, 2.55, 7.71], [-1.587, 3.197, 7.651], [-4.839, 4.619, 7.726], [-3.239, 1.913, 7.656], [-11.052, 2.84, 8.097], [-7.953, 4.541, 7.581], [-12.743, 1.93, 7.611], [-3.323, 5.651, 8.479], [-1.651, 4.763, 8.814], [-12.682, 5.693, 8.497], [-6.303, 1.765, 9.004], [-6.451, 5.272, 8.617], [-10.628, 3.105, 9.913], [-3.489, 2.518, 10.632], [-9.028, 4.097, 10.801], [-3.526, 0.504, 10.576], [-12.404, 0.344, 10.515], [-7.035, 4.856, 10.479], [-12.15, 2.323, 10.983], [-6.556, 1.278, 11.027], [-1.541, 5.156, 10.975], [-1.489, 2.976, 11.13], [-8.031, 2.523, 11.658], [-5.033, 2.486, 12.028], [-9.763, 5.346, 12.241], [-6.562, 3.862, 12.811], [-11.701, 5.15, 13.023], [-9.116, 1.616, 13.195], [-4.031, 0.548, 13.017], [-1.481, 2.793, 13.287], [-4.044, 3.247, 13.546], [-11.659, 2.367, 13.619], [-1.53, 5.533, 13.684], [-9.133, 4.41, 13.791], [-6.583, 0.955, 13.868], [-0.084, 4.043, 15.273], [-10.542, 0.517, 15.301], [-5.264, 4.856, 15.152], [-2.858, 1.58, 15.236], [-7.757, 2.839, 15.188], [-2.766, 4.415, 15.784], [-0.245, 1.182, 15.816], [-7.828, -0.033, 15.799], [-5.294, 2.226, 15.791], [-10.378, 3.293, 15.813], [-0.214, 3.908, 17.941], [-10.391, 0.528, 17.938], [-5.277, 4.973, 17.926], [-2.762, 1.673, 17.979], [-7.821, 2.768, 17.951], [-2.767, 4.397, 18.498], [-0.189, 1.158, 18.496], [-7.799, 0.057, 18.492], [-5.299, 2.211, 18.517], [-10.415, 3.257, 18.49], [-1.471, 2.796, 20.091], [-11.677, 4.955, 20.022], [-6.508, 3.958, 20.07], [-4.058, 0.499, 20.072], [-9.127, 1.639, 20.066], [-4.032, 3.281, 20.663], [-1.476, 0.015, 20.6], [-9.096, 4.405, 20.553], [-6.563, 1.172, 20.662], [-11.689, 2.189, 20.614]]}, "structure_relaxed_in_r2scan": {"lattice_angstrom": [[0.0, 5.523, 0.0], [-12.754, 0.0, 0.0], [2.662, -2.406, 37.848]], "species": ["Zr", "Zr", "Zr", "Zr", "Zr", "Ni", "Ni", "Ni", "Ni", "Ni", "Ni", "Ni", "Ni", "Ni", "Ni", "Zr", "Zr", "Zr", "Zr", "Zr", "N", "N", "N", "N", "N", "N", "N", "N", "Ga", "Ga", "Ga", "Ga", "Ga", "Ga", "Ga", "N", "N", "N", "N", "N", "N", "N", "N", "Ga", "Ga", "Ga", "Ga", "Ga", "Ga", "Ga", "Ga", "N", "N", "N", "N", "N", "N", "N", "N", "Ga", "Ga", "Ga", "Ga", "Ga", "Ga", "Ga", "Ga", "N", "N", "N", "N", "N", "N", "N", "N", "Ga", "Ga", "Ga", "Ga", "Ga", "Ga", "Ga", "Ga", "N", "N", "N", "N", "N", "N", "N", "N", "Ga", "Ga", "Ga", "Ga", "Ga", "Ga", "Ga", "Ga", "N", "N", "N", "N", "N", "N", "N", "N", "Ga", "Ga", "Ga", "Ga", "Ga", "Ga", "Ga", "Ga", "N", "N", "N", "N", "N", "N", "N", "N", "Ga", "Ga", "Ga", "Ga", "Ga", "Ga", "Ga", "Ga", "Ga", "N", "Ga", "N", "Ga", "Ga", "N", "N", "Ga", "N", "N", "Ga", "N", "Ga", "N", "Ga", "N", "Zr", "Zr", "N", "N", "N", "Zr", "Zr", "Zr", "N", "N", "N", "N", "Zr", "Zr", "Zr", "Zr", "Zr", "Ni", "Ni", "Ni", "Ni", "Ni", "Ni", "Ni", "Ni", "Ni", "Ni", "Zr", "Zr", "Zr", "Zr", "Zr", "Zr", "Zr", "Zr", "Zr", "Zr", "Ni", "Ni", "Ni", "Ni", "Ni", "Ni", "Ni", "Ni", "Ni", "Ni", "Zr", "Zr", "Zr", "Zr", "Zr"], "cartesian_positions_angstrom": [[-11.686, 3.958, -15.141], [-4.198, 5.142, -15.064], [-6.619, 2.792, -15.094], [-1.561, 1.748, -15.152], [-9.184, 0.816, -15.063], [-11.72, 1.216, -14.644], [-4.02, 2.425, -14.58], [-1.644, 4.455, -14.577], [-9.031, 3.746, -14.487], [-6.836, 0.03, -14.421], [-5.573, 3.814, -13.139], [-2.701, 0.757, -13.109], [-7.831, 2.07, -12.896], [-10.269, -0.141, -12.916], [-0.44, 2.732, -13.141], [-10.546, 2.481, -12.599], [-0.108, -0.021, -12.643], [-5.263, 1.149, -12.486], [-2.972, 3.653, -12.393], [-7.929, 4.653, -11.416], [-9.733, 0.088, -10.946], [-7.999, 2.624, -10.907], [-6.199, 0.131, -10.784], [-3.172, 5.438, -10.79], [-1.647, 2.815, -10.707], [-4.744, 2.728, -10.799], [-11.131, 2.782, -10.598], [-0.034, 0.019, -10.565], [-3.168, 1.751, -10.058], [-4.791, 4.571, -10.046], [-9.516, 1.797, -9.988], [-0.03, 1.908, -10.064], [-11.128, 4.635, -10.03], [-6.433, 1.91, -9.997], [-1.6, 4.61, -9.936], [-3.191, 1.817, -8.107], [-4.781, 4.589, -8.111], [-9.55, 1.828, -8.082], [-0.009, 1.86, -8.099], [-6.382, 1.852, -8.094], [-11.147, 4.619, -8.086], [-1.602, 4.606, -8.025], [-7.974, 4.601, -8.142], [-6.432, 5.494, -7.512], [-11.151, 2.768, -7.472], [-7.974, 2.825, -7.477], [-9.506, 5.492, -7.471], [-4.785, 2.752, -7.461], [-12.734, 0.018, -7.451], [-3.212, 5.514, -7.43], [-1.6, 2.748, -7.44], [-9.565, 0.002, -5.499], [-11.158, 2.763, -5.514], [-6.371, 0.002, -5.524], [-7.97, 2.759, -5.506], [-3.195, -0.001, -5.491], [-4.78, 2.76, -5.512], [0.002, 0.003, -5.5], [-1.598, 2.756, -5.496], [-11.15, 4.605, -4.875], [0.007, 1.843, -4.87], [-7.967, 4.604, -4.882], [-9.56, 1.84, -4.878], [-4.796, 4.603, -4.873], [-6.383, 1.834, -4.881], [-1.592, 4.603, -4.871], [-3.194, 1.841, -4.864], [-11.16, 4.602, -2.917], [0.0, 1.841, -2.917], [-7.971, 4.602, -2.917], [-9.565, 1.841, -2.917], [-4.783, 4.602, -2.917], [-6.377, 1.841, -2.917], [-1.594, 4.602, -2.917], [-3.188, 1.841, -2.917], [-9.565, 0.0, -2.277], [-11.16, 2.761, -2.277], [-6.377, 0.0, -2.277], [-7.971, 2.761, -2.277], [-3.188, 0.0, -2.277], [-4.783, 2.761, -2.277], [0.0, 0.0, -2.277], [-1.594, 2.761, -2.277], [-9.565, 0.0, -0.32], [-11.16, 2.761, -0.32], [-6.377, 0.0, -0.32], [-7.971, 2.761, -0.32], [-3.188, 0.0, -0.32], [-4.783, 2.761, -0.32], [0.0, 0.0, -0.32], [-1.594, 2.761, -0.32], [-11.16, 4.602, 0.32], [0.0, 1.841, 0.32], [-7.971, 4.602, 0.32], [-9.565, 1.841, 0.32], [-4.783, 4.602, 0.32], [-6.377, 1.841, 0.32], [-1.594, 4.602, 0.32], [-3.188, 1.841, 0.32], [-11.16, 4.602, 2.277], [0.0, 1.841, 2.277], [-7.971, 4.602, 2.277], [-9.565, 1.841, 2.277], [-4.783, 4.602, 2.277], [-6.377, 1.841, 2.277], [-1.594, 4.602, 2.277], [-3.188, 1.841, 2.277], [-9.565, 0.0, 2.917], [-11.16, 2.761, 2.917], [-6.377, 0.0, 2.917], [-7.971, 2.761, 2.917], [-3.188, 0.0, 2.917], [-4.783, 2.761, 2.917], [0.0, 0.0, 2.917], [-1.594, 2.761, 2.917], [-9.58, -0.015, 4.832], [-11.162, 2.77, 4.855], [-6.357, -0.016, 4.866], [-7.957, 2.735, 4.866], [-3.204, 0.005, 4.91], [-4.775, 2.766, 4.893], [-0.018, 0.023, 4.877], [-1.593, 2.783, 4.923], [-11.17, 4.615, 5.505], [0.029, 1.854, 5.519], [-7.98, 4.611, 5.442], [-9.585, 1.81, 5.445], [-4.792, 4.591, 5.593], [-6.344, 1.809, 5.498], [-1.599, 4.648, 5.547], [-3.201, 1.846, 5.542], [-9.594, 5.529, 8.274], [-9.575, 1.803, 7.376], [-4.861, 2.747, 8.349], [-11.189, 4.648, 7.405], [-7.983, 2.726, 7.695], [-1.547, 2.795, 7.86], [-4.822, 4.592, 7.568], [-3.173, 1.86, 7.54], [-11.024, 2.865, 8.103], [-8.001, 4.564, 7.354], [-12.683, 1.893, 7.517], [-3.266, 5.545, 8.254], [-1.601, 4.679, 7.59], [-12.664, 5.568, 8.208], [-6.378, 1.761, 7.5], [-6.494, 5.407, 8.209], [-10.559, 3.051, 9.958], [-3.344, 2.295, 10.687], [-8.953, 4.304, 10.679], [-3.266, 0.286, 10.211], [-12.606, 0.298, 10.114], [-7.054, 5.153, 10.052], [-12.039, 2.124, 10.878], [-6.387, 1.294, 10.976], [-1.49, 5.088, 11.035], [-1.335, 2.98, 10.917], [-7.82, 2.607, 11.499], [-4.866, 2.402, 12.092], [-9.822, 5.437, 12.144], [-6.433, 3.694, 12.977], [-11.584, 5.024, 13.157], [-9.05, 1.667, 12.958], [-4.033, 0.58, 13.238], [-1.325, 2.614, 13.221], [-3.832, 3.303, 13.58], [-11.575, 2.332, 13.631], [-1.491, 5.406, 13.649], [-8.973, 4.495, 13.686], [-6.611, 0.808, 13.755], [-0.119, 3.867, 15.295], [-10.371, 0.579, 15.284], [-5.245, 4.801, 15.218], [-2.701, 1.58, 15.273], [-7.758, 2.751, 15.169], [-2.706, 4.342, 15.787], [-0.101, 1.077, 15.834], [-7.812, -0.038, 15.757], [-5.268, 2.16, 15.798], [-10.312, 3.29, 15.762], [-0.197, 3.835, 17.965], [-10.328, 0.465, 17.954], [-5.274, 4.911, 17.916], [-2.711, 1.557, 17.968], [-7.815, 2.718, 17.929], [-2.766, 4.291, 18.526], [-0.132, 1.098, 18.522], [-7.779, -0.001, 18.515], [-5.268, 2.146, 18.514], [-10.4, 3.198, 18.515], [-1.458, 2.715, 20.07], [-11.631, 4.921, 20.008], [-6.474, 3.893, 20.04], [-4.062, 0.396, 20.047], [-9.117, 1.555, 20.06], [-4.006, 3.183, 20.648], [-1.464, -0.033, 20.601], [-9.043, 4.301, 20.563], [-6.545, 1.117, 20.638], [-11.674, 2.148, 20.627]]}}, {"contact_face": "(130)", "contact_strains_percent": [4.5, 4.2], "area_angstrom2": 61.6, "formula": "Ga56N65Ni22Zr25", "electron_barrier_eV": 0.69, "hole_barrier_eV": 2.46, "interface_energy_J_per_m2": -0.0, "rough_electron_barrier_at_the_opposite_face_eV": 1.21, "depth_of_the_deepest_atom_whose_bonding_differs_from_the_bulks_angstrom": 5.3, "k_mesh": [4, 4, 1], "largest_force_eV_per_angstrom": 0.04, "relaxation_settled": true, "thickest_mixed_layer_angstrom": 1.5, "contact_atoms": 47, "contact_atoms_over_3.6_angstrom_from_the_semiconductors": 19, "structure_from_the_learned_potential": {"lattice_angstrom": [[-1.594, 8.284, 0.0], [-6.377, -5.523, 0.0], [0.502, -4.407, 35.416]], "species": ["Zr", "Zr", "Zr", "Zr", "Ni", "Ni", "Ni", "N", "N", "Ni", "Zr", "Zr", "Zr", "Zr", "Ni", "Ni", "N", "N", "N", "N", "N", "N", "N", "Ga", "Ga", "Ga", "Ga", "Ga", "Ga", "Ga", "N", "N", "N", "N", "N", "N", "N", "Ga", "Ga", "Ga", "Ga", "Ga", "Ga", "Ga", "N", "N", "N", "N", "N", "N", "N", "Ga", "Ga", "Ga", "Ga", "Ga", "Ga", "Ga", "N", "N", "N", "N", "N", "N", "N", "Ga", "Ga", "Ga", "Ga", "Ga", "Ga", "Ga", "N", "N", "N", "N", "N", "N", "N", "Ga", "Ga", "Ga", "Ga", "Ga", "Ga", "Ga", "N", "N", "N", "N", "N", "N", "N", "Ga", "Ga", "Ga", "Ga", "Ga", "Ga", "Ga", "N", "N", "N", "N", "N", "N", "N", "Ga", "Ga", "Ga", "Ga", "Ga", "Ga", "Ga", "Ga", "N", "Ga", "Ga", "N", "Ga", "Ga", "N", "N", "N", "Ga", "N", "N", "Ga", "N", "Zr", "N", "Zr", "Zr", "N", "Zr", "N", "N", "Ni", "Zr", "N", "N", "Zr", "Ni", "Ni", "Ni", "Zr", "Zr", "Zr", "Ni", "Ni", "Ni", "Ni", "Zr", "Zr", "Zr", "Zr", "Ni", "Ni", "Ni", "Ni", "Zr", "Zr", "Zr", "Zr", "Ni", "Ni", "Ni", "Ni"], "cartesian_positions_angstrom": [[-0.788, 1.629, -15.357], [-1.696, 5.96, -15.249], [-3.297, -1.038, -15.096], [-4.174, 3.766, -14.949], [-6.232, -1.453, -14.918], [-6.636, 2.761, -14.417], [-3.569, 1.398, -14.182], [-1.796, 1.235, -13.508], [-6.388, -1.812, -13.055], [-3.375, 5.624, -12.938], [-5.788, 0.222, -12.817], [-4.639, -2.903, -12.791], [-0.592, -0.271, -12.708], [-1.946, 3.189, -12.64], [-4.986, 2.868, -12.613], [-3.371, -0.595, -12.533], [-3.15, 5.522, -10.828], [-4.753, 2.767, -10.728], [-6.344, 0.046, -10.714], [-0.041, 0.001, -10.685], [-4.78, -2.806, -10.667], [-3.178, -0.033, -10.662], [-1.613, 2.789, -10.625], [-4.718, 4.595, -10.085], [-6.364, 1.882, -10.065], [-3.213, 1.794, -10.049], [-6.391, -3.683, -10.031], [-4.774, -0.942, -10.036], [-1.569, 4.683, -10.036], [-1.632, -0.973, -9.998], [-4.763, 4.606, -8.122], [-6.374, 1.855, -8.116], [-6.38, -3.684, -8.099], [-1.59, 4.62, -8.103], [-3.192, 1.835, -8.099], [-4.788, -0.926, -8.094], [-1.593, -0.934, -8.074], [-1.597, 2.766, -7.469], [-4.774, -2.769, -7.467], [-4.778, 2.769, -7.463], [-3.194, -0.002, -7.449], [-6.37, 0.013, -7.457], [0.003, 0.0, -7.453], [-3.187, 5.515, -7.434], [-4.78, -2.764, -5.516], [-6.375, 0.003, -5.511], [-3.188, 0.0, -5.505], [-4.782, 2.763, -5.514], [0.001, -0.0, -5.509], [-1.594, 2.764, -5.518], [-3.188, 5.52, -5.497], [-6.376, -3.68, -4.87], [-1.59, 4.602, -4.865], [-4.782, -0.922, -4.868], [-6.374, 1.843, -4.866], [-1.593, -0.919, -4.864], [-3.187, 1.844, -4.869], [-4.784, 4.601, -4.864], [-6.377, -3.682, -2.917], [-1.594, 4.602, -2.917], [-4.783, -0.92, -2.917], [-6.377, 1.841, -2.917], [-1.594, -0.92, -2.917], [-3.188, 1.841, -2.917], [-4.783, 4.602, -2.917], [-4.783, -2.761, -2.277], [-6.377, 0.0, -2.277], [-3.188, 0.0, -2.277], [-4.783, 2.761, -2.277], [0.0, 0.0, -2.277], [-1.594, 2.761, -2.277], [-3.188, 5.522, -2.277], [-4.783, -2.761, -0.32], [-6.377, 0.0, -0.32], [-3.188, 0.0, -0.32], [-4.783, 2.761, -0.32], [0.0, 0.0, -0.32], [-1.594, 2.761, -0.32], [-3.188, 5.522, -0.32], [-6.377, -3.682, 0.32], [-1.594, 4.602, 0.32], [-4.783, -0.92, 0.32], [-6.377, 1.841, 0.32], [-1.594, -0.92, 0.32], [-3.188, 1.841, 0.32], [-4.783, 4.602, 0.32], [-6.377, -3.682, 2.277], [-1.594, 4.602, 2.277], [-4.783, -0.92, 2.277], [-6.377, 1.841, 2.277], [-1.594, -0.92, 2.277], [-3.188, 1.841, 2.277], [-4.783, 4.602, 2.277], [-4.783, -2.761, 2.917], [-6.377, 0.0, 2.917], [-3.188, 0.0, 2.917], [-4.783, 2.761, 2.917], [0.0, 0.0, 2.917], [-1.594, 2.761, 2.917], [-3.188, 5.522, 2.917], [-4.853, -2.72, 4.832], [-6.377, -0.03, 4.936], [-3.146, 0.018, 4.951], [-4.824, 2.762, 4.827], [0.052, -0.026, 4.936], [-1.583, 2.745, 4.915], [-3.212, 5.538, 4.823], [-6.369, -3.706, 5.534], [-1.645, 4.586, 5.56], [-4.753, -0.91, 5.528], [-6.323, 1.787, 5.601], [-1.531, -0.947, 5.527], [-3.218, 1.915, 5.567], [-4.82, 4.612, 5.421], [-4.114, -3.08, 7.523], [-4.477, -1.094, 7.589], [-2.844, -0.277, 8.133], [-2.587, 5.116, 7.774], [-6.036, -3.852, 7.586], [-4.151, 2.466, 7.813], [-1.084, 2.374, 8.594], [-6.059, 1.624, 7.661], [-1.25, -1.117, 7.615], [-4.161, 4.369, 8.879], [-6.023, -5.698, 8.314], [-1.069, 4.193, 9.113], [-2.737, 1.421, 9.019], [-5.9, -0.17, 8.573], [-5.278, 0.154, 10.39], [-2.695, 4.042, 10.598], [-5.821, -5.184, 10.271], [-5.726, 4.362, 10.444], [-3.466, 1.076, 11.049], [-4.567, 2.94, 11.398], [-6.48, 1.564, 11.42], [-1.558, 2.48, 11.498], [-1.491, 5.446, 11.618], [-2.962, 6.488, 11.574], [-6.239, -1.508, 11.583], [-2.382, -0.398, 11.922], [-4.416, -2.513, 11.881], [-0.689, 0.772, 12.38], [-4.991, -3.668, 13.241], [-1.919, 2.81, 13.426], [-5.315, 0.517, 13.493], [-3.469, -1.354, 13.475], [-4.46, 3.114, 13.62], [-1.826, 5.56, 13.736], [-7.008, 2.389, 14.231], [-6.2, -1.634, 14.413], [-3.271, 1.108, 15.041], [-3.932, 5.284, 15.368], [-5.102, -3.58, 15.713], [-5.901, 0.599, 15.833], [-2.016, 3.331, 16.0], [-1.247, -0.516, 15.922], [-3.965, -1.186, 16.247], [-4.659, 3.009, 16.446], [-0.761, 1.579, 17.559], [-1.725, 5.689, 17.371], [-4.365, 5.32, 17.967], [-3.468, 0.973, 17.772], [-6.008, -1.631, 18.221], [-6.811, 2.592, 18.092], [-1.464, -0.684, 18.722], [-2.416, 3.373, 18.56], [-4.893, -3.529, 19.698], [-5.679, 0.626, 19.507]]}, "structure_relaxed_in_r2scan": {"lattice_angstrom": [[-1.594, 8.284, 0.0], [-6.377, -5.523, 0.0], [0.503, -4.34, 35.407]], "species": ["Zr", "Zr", "Zr", "Zr", "Ni", "Ni", "Ni", "N", "N", "Ni", "Zr", "Zr", "Zr", "Zr", "Ni", "Ni", "N", "N", "N", "N", "N", "N", "N", "Ga", "Ga", "Ga", "Ga", "Ga", "Ga", "Ga", "N", "N", "N", "N", "N", "N", "N", "Ga", "Ga", "Ga", "Ga", "Ga", "Ga", "Ga", "N", "N", "N", "N", "N", "N", "N", "Ga", "Ga", "Ga", "Ga", "Ga", "Ga", "Ga", "N", "N", "N", "N", "N", "N", "N", "Ga", "Ga", "Ga", "Ga", "Ga", "Ga", "Ga", "N", "N", "N", "N", "N", "N", "N", "Ga", "Ga", "Ga", "Ga", "Ga", "Ga", "Ga", "N", "N", "N", "N", "N", "N", "N", "Ga", "Ga", "Ga", "Ga", "Ga", "Ga", "Ga", "N", "N", "N", "N", "N", "N", "N", "Ga", "Ga", "Ga", "Ga", "Ga", "Ga", "Ga", "Ga", "N", "Ga", "Ga", "N", "Ga", "Ga", "N", "N", "N", "Ga", "N", "N", "Ga", "N", "Zr", "N", "Zr", "Zr", "N", "Zr", "N", "N", "Ni", "Zr", "N", "N", "Zr", "Ni", "Ni", "Ni", "Zr", "Zr", "Zr", "Ni", "Ni", "Ni", "Ni", "Zr", "Zr", "Zr", "Zr", "Ni", "Ni", "Ni", "Ni", "Zr", "Zr", "Zr", "Zr", "Ni", "Ni", "Ni", "Ni"], "cartesian_positions_angstrom": [[-0.793, 1.5, -15.371], [-1.706, 5.87, -15.241], [-3.314, -1.178, -15.129], [-4.186, 3.632, -14.956], [-6.192, -1.589, -14.868], [-6.622, 2.703, -14.393], [-3.442, 1.293, -14.282], [-1.711, 1.212, -13.445], [-6.332, -1.799, -12.96], [-3.405, 5.558, -12.95], [-5.766, 0.21, -12.854], [-4.594, -2.902, -12.775], [-0.573, -0.351, -12.703], [-1.896, 3.158, -12.697], [-4.963, 2.909, -12.607], [-3.319, -0.504, -12.559], [-3.164, 5.527, -10.788], [-4.76, 2.766, -10.7], [-6.346, 0.057, -10.732], [-0.049, -0.01, -10.685], [-4.774, -2.812, -10.659], [-3.187, -0.032, -10.646], [-1.613, 2.79, -10.643], [-4.715, 4.591, -10.071], [-6.366, 1.881, -10.069], [-3.21, 1.802, -10.057], [-6.398, -3.687, -10.046], [-4.784, -0.936, -10.055], [-1.575, 4.679, -10.059], [-1.645, -0.976, -9.999], [-4.768, 4.605, -8.099], [-6.379, 1.854, -8.104], [-6.381, -3.686, -8.095], [-1.589, 4.618, -8.103], [-3.19, 1.836, -8.092], [-4.794, -0.926, -8.091], [-1.596, -0.932, -8.062], [-1.597, 2.767, -7.476], [-4.779, -2.767, -7.471], [-4.78, 2.765, -7.467], [-3.198, -0.002, -7.459], [-6.374, 0.011, -7.463], [-0.0, 0.0, -7.457], [-3.185, 5.514, -7.441], [-4.782, -2.763, -5.51], [-6.377, 0.004, -5.507], [-3.19, -0.0, -5.503], [-4.783, 2.762, -5.508], [-0.001, 0.001, -5.503], [-1.594, 2.765, -5.513], [-3.187, 5.519, -5.493], [-6.378, -3.679, -4.875], [-1.591, 4.601, -4.87], [-4.784, -0.922, -4.874], [-6.376, 1.843, -4.871], [-1.595, -0.92, -4.871], [-3.188, 1.843, -4.875], [-4.785, 4.6, -4.871], [-6.377, -3.682, -2.917], [-1.594, 4.602, -2.917], [-4.783, -0.92, -2.917], [-6.377, 1.841, -2.917], [-1.594, -0.92, -2.917], [-3.188, 1.841, -2.917], [-4.783, 4.602, -2.917], [-4.783, -2.761, -2.277], [-6.377, 0.0, -2.277], [-3.188, 0.0, -2.277], [-4.783, 2.761, -2.277], [0.0, 0.0, -2.277], [-1.594, 2.761, -2.277], [-3.188, 5.522, -2.277], [-4.783, -2.761, -0.32], [-6.377, 0.0, -0.32], [-3.188, 0.0, -0.32], [-4.783, 2.761, -0.32], [0.0, 0.0, -0.32], [-1.594, 2.761, -0.32], [-3.188, 5.522, -0.32], [-6.377, -3.682, 0.32], [-1.594, 4.602, 0.32], [-4.783, -0.92, 0.32], [-6.377, 1.841, 0.32], [-1.594, -0.92, 0.32], [-3.188, 1.841, 0.32], [-4.783, 4.602, 0.32], [-6.377, -3.682, 2.277], [-1.594, 4.602, 2.277], [-4.783, -0.92, 2.277], [-6.377, 1.841, 2.277], [-1.594, -0.92, 2.277], [-3.188, 1.841, 2.277], [-4.783, 4.602, 2.277], [-4.783, -2.761, 2.917], [-6.377, 0.0, 2.917], [-3.188, 0.0, 2.917], [-4.783, 2.761, 2.917], [0.0, 0.0, 2.917], [-1.594, 2.761, 2.917], [-3.188, 5.522, 2.917], [-4.837, -2.724, 4.825], [-6.371, -0.037, 4.926], [-3.144, 0.018, 4.957], [-4.816, 2.764, 4.815], [0.057, -0.029, 4.925], [-1.58, 2.744, 4.903], [-3.212, 5.54, 4.812], [-6.36, -3.703, 5.528], [-1.649, 4.59, 5.559], [-4.747, -0.922, 5.543], [-6.309, 1.78, 5.587], [-1.522, -0.952, 5.537], [-3.217, 1.923, 5.575], [-4.807, 4.607, 5.448], [-4.139, -3.099, 7.557], [-4.481, -1.118, 7.595], [-2.836, -0.322, 8.161], [-2.597, 5.085, 7.78], [-6.059, -3.846, 7.54], [-4.169, 2.451, 7.833], [-1.102, 2.376, 8.593], [-6.032, 1.61, 7.604], [-1.237, -1.142, 7.602], [-4.238, 4.35, 8.871], [-5.99, -5.698, 8.27], [-1.148, 4.228, 9.046], [-2.766, 1.397, 8.991], [-5.912, -0.167, 8.576], [-5.311, 0.18, 10.381], [-2.686, 4.057, 10.663], [-5.686, -5.209, 10.14], [-5.709, 4.358, 10.496], [-3.508, 1.086, 11.06], [-4.517, 2.966, 11.457], [-6.548, 1.617, 11.466], [-1.521, 2.497, 11.506], [-1.513, 5.469, 11.634], [-2.954, 6.58, 11.616], [-6.227, -1.476, 11.623], [-2.418, -0.346, 11.995], [-4.455, -2.503, 11.95], [-0.841, 0.836, 12.714], [-5.002, -3.699, 13.252], [-1.93, 2.912, 13.442], [-5.345, 0.518, 13.526], [-3.49, -1.341, 13.514], [-4.486, 3.099, 13.68], [-1.831, 5.543, 13.769], [-7.034, 2.366, 14.305], [-6.202, -1.666, 14.471], [-3.247, 1.068, 15.032], [-3.942, 5.26, 15.387], [-5.093, -3.632, 15.758], [-5.917, 0.58, 15.876], [-2.027, 3.277, 16.01], [-1.254, -0.581, 16.001], [-3.99, -1.235, 16.254], [-4.654, 2.972, 16.482], [-0.791, 1.529, 17.581], [-1.741, 5.645, 17.374], [-4.363, 5.302, 17.984], [-3.481, 0.899, 17.75], [-6.034, -1.696, 18.211], [-6.836, 2.583, 18.123], [-1.437, -0.732, 18.769], [-2.446, 3.318, 18.549], [-4.887, -3.537, 19.733], [-5.687, 0.571, 19.481]]}}], "notes_on_the_results": {"notes": ["in cells 1, 2 and 3 one or more of the contact's atoms have at least four N neighbours, as in their nitride, which the mixed layer's thickness can miss; the barrier is that of this reacted interface", "in cells 1, 2 and 3 the two interfaces together hold much more N than the semiconductor's formula gives, as the search could add and remove atoms; a real contact with less N to draw on could have another barrier", "in 1 of its 3 cells the two crystals have mixed, so the interface isn't abrupt: the barrier there is that of the mixed layer found, and not of the contact's own crystal and face, and the interface energy includes the heat of that reaction, as far as this thin cell and short search let it go", "the search could add or remove atoms at the chemical potentials given, as if from a reservoir, and the interface energy includes what that gained; had the two crystals been their only source, with pure elements left over, the same cells would give 0.82 J/m², or less if those elements reacted in turn"]}, "run_times": ["structure search with the learned potential PET-MAD, 3 runs (168 to 200 atoms): 592 to 1,112 s each on 16 vCPUs (AMD EPYC, Intel Xeon).", "r²SCAN relaxation in our DFT code, 3 runs (168 to 200 atoms): 355 to 797 s each on 16 vCPUs (AMD EPYC).", "r²SCAN single point in our DFT code (192 atoms): 1,681 s on 16 vCPUs (AMD EPYC).", "r²SCAN single point in our DFT code, 2 runs (168 to 200 atoms): 216 to 325 s each on 16 vCPUs (AMD EPYC, Intel Xeon)."]}